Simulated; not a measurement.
{"formula": "Ba2Pd2Cu", "space_group": "Immm", "property": "relaxed structure and formation energy", "method": {"name": "r²SCAN", "program": "dft", "known_error": "On alloys and other crystals with few anions or none in our tests, it missed measured formation enthalpies by 0.05 eV per atom and volumes by 1.5% on average. Its competing phases and elements may have used any of our builds. Put on one zero, their energies agreed within 0.13 meV per atom in nine of ten, but about one magnetic run in fifty ended in another state."}, "notes": ["A learned potential took the relaxation's first steps, and DFT finished it. No distortion of lower symmetry was looked for, except any that an order of spins or orbitals brings, so the crystal may be unstable against one.", "The hull is built from a list of measured and predicted phases of these elements, in the same method. Most of those were relaxed by a learned potential and then loosely by DFT, which in a few left the potential's cell as it was.", "In our tests the cohesive energies of 22 transition metals missed by 0.4 eV per atom on average, and a compound carries its elements' errors in proportion.", "The states at the Fermi level are averaged over about 0.1 eV.", "The formation energy is relative to bcc Ba, fcc Pd (ferromagnetic in r²SCAN, unlike the real metal; the moments lower that metal by about 10 meV per Pd atom) and fcc Cu.", "Our list of phases has no other structure of this formula, so none was compared."], "values": {"formation_energy_eV_per_atom": -0.42, "energy_above_hull_meV_per_atom": 51, "cohesive_energy_eV_per_atom": 3.65, "band_gap_eV": 0.0, "states_at_fermi_level_per_eV_per_atom": 0.38, "unenhanced_sommerfeld_coefficient_mJ_per_K2_per_mol_of_atoms": 0.9, "density_g_per_cm3": 7.17, "volume_Å3_per_atom": 25.53, "magnetic_order": "none", "dimensions_of_bonding": 3, "is_polar": false, "nearest_neighbours_Å": {"Pd–Cu": 2.69, "Ba–Pd": 3.27}, "neighbours": {"Ba": "6 Pd (2 at 3.27 and 4 at 3.31 Å), 4 Cu (2 at 3.41 and 2 at 3.77 Å) and 5 Ba (1 at 3.66 and 4 at 3.86 Å)", "Pd": "2 Cu at 2.69 Å, 2 Pd at 2.74 and 3.01 Å and 6 Ba (2 at 3.27 and 4 at 3.31 Å)", "Cu": "4 Pd at 2.69 Å and 8 Ba (4 at 3.41 and 4 at 3.77 Å) [icosahedron]"}, "lowest_mixture_of_other_formulas": [{"formula": "BaPd", "space_group": "P6_3/mmc", "share_of_atoms": 0.8, "formation_energy_eV_per_atom": -0.589, "structure_is_from": "the Materials Project"}, {"formula": "Cu", "share_of_atoms": 0.2}], "energy_above_that_mixture_meV_per_atom": 51}, "structure": {"cell": {"a": 4.622, "b": 5.749, "c": 9.61}, "sites": [["Ba", "4i", 0, 0, 0.3093], ["Pd", "4g", 0, 0.238, 0], ["Cu", "2b", 0, 0.5, 0.5]], "relaxed_in": "r²SCAN", "before_relaxation": {"source": "a calculated one from the Alexandria database", "space_group": "Immm", "cell": {"a": 4.679, "b": 5.83, "c": 9.725}, "sites": [["Ba", "4i", 0, 0, 0.3091], ["Pd", "4g", 0, 0.2388, 0], ["Cu", "2b", 0, 0.5, 0.5]]}}, "notes_on_the_results": {"notes": ["No lower state came from starting with parallel spins."]}, "run_times": {"relaxation_and_ground_state": ["The learned potential PET-MAD, first guess at the structure, which DFT may not use (5 atoms): 14 s on 4 vCPUs (AMD EPYC).", "r²SCAN single point, 5 runs (5 atoms): from 6 s (240 k-points, light settings) to 15 s (784 k-points) on 4 vCPUs (AMD EPYC), summing to 53 s.", "r²SCAN relaxation (5 atoms, 300 k-points, 5 steps): 19 s on 4 vCPUs (AMD EPYC).", "r²SCAN single point with band energies (5 atoms, 432 k-points, bands at 270 k-points): 34 s on 4 vCPUs (AMD EPYC).", "Together these used 8.0 vCPU-minutes."]}}